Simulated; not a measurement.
{"material": "amorphous SiO₂/largely crystalline HfO₂ with an oxide layer of 75% Ga and 25% Eu", "family": "dipole layers between amorphous silica and largely crystalline hafnia", "design": {"dopant": "Eu", "codopant": "Ga", "share": 75}, "added_cations_1e14_per_cm2": {"Eu": 1.81, "Ga": 5.44}, "method": "Learned potentials made this structure. NEP89 quenched the two films, and PET-MAD relaxed them, and then, with every mass set to 25 u, melted the middle of the stack at 5000 K, held it at 3200 K for 4.5 ps, cooled it to 1400 K in 9 ps and then to 100 K, and relaxed it. r²SCAN in VASP at 420 eV (PAW, Γ point, dipole correction) then relaxed it for up to 12 steps, towards 0.12 eV/Å. Atoms tagged 0 stayed where the potentials put them, and those tagged 2 moved as one body. A threshold shift is the vacuum step of a blank, which is the same stack with a layer of HfO₂, less this stack's. The learned potential is poor for open 4f shells, so it melted Y in place of Eu, and only the DFT relaxation tells the two apart. There Eu is trivalent, with its 4f electrons held in the core, so their levels are left out of the gap. Our DFT code has no PAW file of Eu, Gd or Yb with 4f in the core, so VASP calculated these cells. The undoped ones are our DFT code's.", "check_against_measurements": "This method missed its check: for six elements, differences between mean shifts were 0.32 V off, where 0.25 was allowed and predicting no change gives 0.44. That supports a large change's direction, and not its size. The other quantities are unchecked. No measured shift was compared for Eu. No measured shift was compared for Ga.", "limits": "There is no silicon channel, gate metal or fixed charge, and the layer was put at the interface by hand. The potentials have no explicit long-range electrostatics. PET-MAD's energies favour large dipoles more than r²SCAN's do, so it probably exaggerates differences between layers. The slab's free faces can set its gap. The melt's height is fixed by an assumed volume for each oxide, which the added thickness mostly repeats.", "note": "This is one small glass. Its step scatters from glass to glass by 0.6 to 1.2 V, depending on the layer, so only the mean of many is a prediction. A state's shares are of its weight inside VASP's PAW spheres, and another division would give other shares.", "zero_of_the_shifts": "The blank only adds HfO₂ to HfO₂, which should shift nothing, yet its vacuum step lies 0.26 ± 0.05 V from that of the stack with no layer, for an unknown cause. So the zero of these shifts is unsure by about that much, and those from the blank were mostly more negative than the measured ones. This layer's mean shift is negative from the blank and positive from the stack with no layer, so the calculation doesn't show which way it moves a threshold.", "threshold_shift_of_all_cells_V": {"mean": -0.096, "standard_error": 0.076, "cells": 128, "mean_from_the_stack_with_no_layer": 0.169}, "r2SCAN": {"vacuum_step_hafnia_less_silica_eV": -0.316, "slab_gap_eV": 3.467, "highest_filled_state_shares": {"Si": 0.0, "O": 0.93, "Hf": 0.05, "Eu": 0.0, "Ga": 0.02}, "lowest_empty_state_shares": {"Si": 0.06, "O": 0.41, "Hf": 0.15, "Eu": 0.05, "Ga": 0.33}, "threshold_shift_V": -1.517, "largest_force_left_eV_per_angstrom": 0.054, "dopants": {"Eu": {"effective_coordination_number": 6.07, "oxygen_bond_angstrom": 2.327, "share_of_its_oxygens_on_Si": 0.45, "share_of_its_oxygens_on_Hf": 0.55}, "Ga": {"effective_coordination_number": 4.19, "oxygen_bond_angstrom": 1.886, "share_of_its_oxygens_on_Si": 0.39, "share_of_its_oxygens_on_Hf": 0.61}}, "Si_O_Si_bridges": 43, "oxygens_on_one_Si": 10, "O_O_bonds": 0}, "structure_from_the_learned_potentials": {"cell_angstrom": [10.5, 10.5, 29.0], "elements": "Si O O O O Si O Si O O O O O O O O Si O O O O Si Si O Si Si Si Si O O O O O O O O O Si O O O Si Si O O O Si O Si Si Si Si O O Si O O O O O O O Si Si O O Si Si O Si O O Hf O O O Hf O O Hf O Hf Hf Hf O O O Hf Hf Hf O O O O O O O O O O O Hf O Hf Hf O O O Hf Hf O Hf O Hf O O O O O Hf Hf O O O O O Hf O O O O Hf Hf O Hf O O O O O O O Hf Hf Eu O O Eu Ga O O Ga O O O Ga Ga O O O O Ga Ga O", "tags": "11111001100110100000000001110111011111111100100110011011011010110000000121211111112121121212121212212222112111111121222221222111221221112222122211111111111111111111", "positions_angstrom": [[1.367, 9.553, 11.402], [5.918, 3.571, 11.318], [8.988, 1.395, 11.342], [2.477, 10.16, 12.413], [3.984, 0.016, 10.381], [8.188, 0.898, 6.876], [1.486, 5.811, 5.227], [0.66, 1.716, 14.841], [0.154, 6.313, 11.282], [5.612, 6.841, 7.224], [10.018, 4.666, 8.486], [8.073, 3.241, 9.8], [10.398, 4.961, 13.404], [2.063, 1.444, 7.847], [8.651, 8.908, 10.551], [3.98, 1.221, 5.898], [5.26, 0.381, 6.469], [0.76, 6.857, 7.542], [5.217, 0.581, 8.07], [10.128, 4.132, 5.98], [8.543, 2.496, 7.203], [6.962, 6.324, 8.022], [1.515, 7.2, 6.136], [6.756, 0.891, 6.064], [4.861, 9.972, 9.178], [1.7, 6.709, 10.885], [9.473, 2.503, 10.276], [7.112, 3.086, 14.63], [9.312, 0.175, 5.902], [2.269, 1.512, 14.672], [8.224, 5.05, 11.638], [2.805, 6.49, 12.066], [3.102, 7.544, 6.35], [0.071, 9.095, 12.249], [4.804, 9.058, 12.556], [6.165, 8.607, 15.721], [6.256, 9.438, 9.802], [8.869, 1.036, 12.907], [1.224, 0.164, 10.252], [10.307, 1.807, 9.091], [6.63, 5.456, 9.426], [4.939, 2.914, 12.445], [1.259, 4.335, 5.94], [4.125, 8.691, 8.485], [1.905, 5.72, 9.636], [7.865, 5.227, 7.157], [2.407, 1.551, 6.217], [8.526, 7.458, 12.983], [9.93, 4.982, 11.88], [0.943, 5.465, 8.363], [9.067, 4.085, 7.235], [7.735, 9.151, 9.227], [6.295, 4.228, 18.958], [0.387, 9.993, 7.766], [8.959, 8.783, 12.158], [7.862, 2.031, 13.67], [1.448, 0.438, 5.521], [10.343, 3.632, 11.082], [4.767, 1.286, 12.417], [7.754, 7.709, 8.455], [10.339, 1.168, 13.562], [8.077, 10.421, 8.221], [7.126, 4.354, 10.508], [4.051, 10.36, 12.003], [0.643, 8.482, 5.584], [5.111, 9.277, 6.145], [0.287, 9.986, 6.143], [4.492, 8.036, 7.028], [2.027, 2.975, 5.483], [0.948, 0.635, 8.767], [1.867, 4.512, 7.444], [8.059, 6.399, 16.244], [8.392, 9.732, 22.234], [8.578, 4.292, 17.818], [4.511, 9.725, 23.721], [2.814, 6.975, 17.471], [10.17, 0.829, 19.771], [3.702, 2.734, 20.181], [9.115, 1.145, 18.048], [2.196, 8.097, 19.264], [5.954, 1.134, 18.354], [2.702, 0.089, 16.38], [0.557, 0.971, 23.332], [4.446, 7.67, 16.262], [7.276, 0.983, 21.951], [8.538, 6.12, 19.972], [5.486, 6.507, 17.583], [5.808, 0.978, 23.345], [7.321, 6.024, 18.134], [3.149, 6.216, 22.24], [3.305, 9.699, 20.082], [1.702, 9.718, 23.759], [1.077, 6.226, 15.568], [4.511, 6.22, 23.722], [5.798, 6.191, 12.426], [1.703, 6.216, 23.759], [2.848, 1.195, 18.011], [6.956, 6.232, 23.773], [1.706, 2.717, 23.758], [3.291, 6.254, 20.058], [4.561, 4.476, 21.757], [0.559, 7.969, 23.336], [4.557, 0.973, 21.76], [0.558, 4.469, 23.335], [2.263, 5.061, 17.106], [4.421, 9.578, 17.285], [4.514, 2.728, 23.714], [9.92, 8.601, 16.325], [7.457, 2.632, 18.289], [9.454, 8.088, 19.674], [4.541, 1.112, 15.561], [4.119, 0.923, 19.423], [3.589, 4.046, 18.006], [9.996, 4.258, 19.53], [9.804, 0.983, 21.748], [0.56, 2.642, 19.765], [9.808, 7.977, 21.752], [4.561, 7.968, 21.762], [9.761, 9.732, 23.706], [5.808, 4.478, 23.347], [8.394, 6.232, 22.24], [2.722, 8.798, 15.331], [7.279, 7.98, 21.955], [6.957, 2.73, 23.767], [6.954, 9.73, 23.764], [0.562, 9.528, 19.743], [4.413, 4.592, 19.639], [7.923, 10.223, 16.06], [2.03, 0.968, 21.944], [9.762, 6.227, 23.713], [8.5, 2.768, 20.028], [8.392, 2.733, 22.236], [3.147, 9.719, 22.242], [0.599, 0.573, 16.023], [5.963, 0.124, 16.505], [0.568, 6.958, 19.292], [9.806, 4.48, 21.751], [2.034, 7.967, 21.95], [7.279, 4.485, 21.956], [2.03, 4.468, 21.945], [0.131, 3.099, 15.362], [9.764, 2.728, 23.708], [5.81, 7.976, 23.349], [3.147, 2.72, 22.237], [9.684, 4.961, 15.754], [7.053, 2.543, 16.16], [8.608, 9.883, 20.18], [2.197, 5.263, 13.8], [7.989, 8.254, 16.28], [3.49, 3.502, 12.858], [0.514, 4.654, 17.818], [1.241, 8.005, 16.196], [8.284, 10.036, 12.963], [5.583, 3.139, 13.996], [2.965, 4.116, 15.456], [3.753, 2.635, 14.765], [4.458, 7.304, 12.884], [3.999, 6.638, 14.561], [7.981, 8.002, 18.221], [1.694, 9.198, 17.599], [7.728, 4.579, 14.386], [9.588, 10.421, 16.742], [7.392, 6.03, 13.157], [1.82, 8.26, 10.527]]}, "structure_after_r2SCAN": {"cell_angstrom": [10.5, 10.5, 29.0], "elements": "Si O O O O Si O Si O O O O O O O O Si O O O O Si Si O Si Si Si Si O O O O O O O O O Si O O O Si Si O O O Si O Si Si Si Si O O Si O O O O O O O Si Si O O Si Si O Si O O Hf O O O Hf O O Hf O Hf Hf Hf O O O Hf Hf Hf O O O O O O O O O O O Hf O Hf Hf O O O Hf Hf O Hf O Hf O O O O O Hf Hf O O O O O Hf O O O O Hf Hf O Hf O O O O O O O Hf Hf Eu O O Eu Ga O O Ga O O O Ga Ga O O O O Ga Ga O", "tags": "11111001100110100000000001110111011111111100100110011011011010110000000121211111112121121212121212212222112111111121222221222111221221112222122211111111111111111111", "positions_angstrom": [[1.389, 9.6, 11.4], [5.922, 3.654, 11.336], [8.974, 1.462, 11.356], [2.5, 10.206, 12.404], [3.994, 0.05, 10.37], [8.188, 0.898, 6.876], [1.486, 5.811, 5.227], [0.609, 1.886, 14.879], [0.235, 6.328, 11.334], [5.612, 6.841, 7.224], [10.018, 4.666, 8.486], [8.073, 3.282, 9.79], [10.32, 4.988, 13.416], [2.063, 1.444, 7.847], [8.666, 8.964, 10.556], [3.98, 1.221, 5.898], [5.26, 0.381, 6.469], [0.76, 6.857, 7.542], [5.217, 0.581, 8.07], [10.128, 4.132, 5.98], [8.543, 2.496, 7.203], [6.962, 6.324, 8.022], [1.515, 7.2, 6.136], [6.756, 0.891, 6.064], [4.861, 9.972, 9.178], [1.751, 6.764, 10.864], [9.472, 2.538, 10.269], [7.081, 3.197, 14.632], [9.312, 0.175, 5.902], [2.217, 1.702, 14.695], [8.234, 5.117, 11.607], [2.887, 6.612, 12.019], [3.102, 7.544, 6.35], [0.095, 9.162, 12.252], [4.86, 9.179, 12.561], [6.058, 8.828, 15.747], [6.255, 9.429, 9.793], [8.849, 1.138, 12.931], [1.24, 0.212, 10.254], [10.298, 1.812, 9.087], [6.619, 5.478, 9.416], [4.91, 3.021, 12.452], [1.259, 4.335, 5.94], [4.125, 8.691, 8.485], [1.913, 5.752, 9.621], [7.865, 5.227, 7.157], [2.407, 1.551, 6.217], [8.575, 7.526, 12.969], [9.926, 5.015, 11.879], [0.943, 5.465, 8.363], [9.067, 4.085, 7.235], [7.741, 9.154, 9.233], [6.185, 4.475, 18.959], [0.387, 9.993, 7.766], [8.983, 8.866, 12.168], [7.812, 2.118, 13.677], [1.448, 0.438, 5.521], [10.346, 3.681, 11.053], [4.738, 1.398, 12.378], [7.754, 7.709, 8.455], [10.308, 1.34, 13.585], [8.077, 10.421, 8.221], [7.132, 4.397, 10.511], [4.068, 10.45, 11.999], [0.643, 8.482, 5.584], [5.111, 9.277, 6.145], [0.287, 9.986, 6.143], [4.492, 8.036, 7.028], [2.027, 2.975, 5.483], [0.948, 0.635, 8.767], [1.867, 4.512, 7.444], [7.88, 6.604, 16.243], [8.233, 10.039, 22.222], [8.48, 4.552, 17.871], [4.353, 10.032, 23.708], [2.691, 7.205, 17.48], [10.015, 1.125, 19.777], [3.591, 3.044, 20.175], [9.015, 1.433, 18.034], [2.073, 8.368, 19.298], [5.845, 1.403, 18.388], [2.637, 0.3, 16.424], [0.399, 1.278, 23.319], [4.358, 7.896, 16.321], [7.118, 1.29, 21.939], [8.387, 6.422, 19.983], [5.359, 6.781, 17.714], [5.65, 1.285, 23.333], [7.21, 6.279, 18.167], [2.99, 6.523, 22.228], [3.144, 10.013, 20.088], [1.544, 10.025, 23.746], [1.01, 6.436, 15.553], [4.353, 6.527, 23.71], [5.82, 6.309, 12.455], [1.545, 6.523, 23.747], [2.793, 1.455, 18.006], [6.798, 6.539, 23.76], [1.548, 3.024, 23.746], [3.143, 6.542, 20.065], [4.403, 4.783, 21.745], [0.401, 8.276, 23.324], [4.399, 1.28, 21.747], [0.4, 4.776, 23.322], [2.168, 5.298, 17.106], [4.34, 9.782, 17.321], [4.356, 3.035, 23.702], [9.835, 8.804, 16.333], [7.342, 2.894, 18.311], [9.319, 8.393, 19.68], [4.485, 1.297, 15.602], [4.012, 1.225, 19.464], [3.51, 4.35, 18.02], [9.874, 4.538, 19.559], [9.646, 1.29, 21.735], [0.414, 2.927, 19.785], [9.65, 8.284, 21.74], [4.403, 8.275, 21.75], [9.603, 10.039, 23.693], [5.65, 4.785, 23.335], [8.236, 6.539, 22.228], [2.672, 9.013, 15.367], [7.121, 8.287, 21.942], [6.799, 3.036, 23.755], [6.796, 10.036, 23.752], [0.399, 9.837, 19.705], [4.313, 4.906, 19.643], [7.829, 10.44, 16.11], [1.872, 1.275, 21.931], [9.604, 6.533, 23.701], [8.369, 3.031, 20.04], [8.234, 3.04, 22.224], [2.989, 10.026, 22.229], [0.547, 0.733, 16.045], [5.878, 0.326, 16.581], [0.435, 7.264, 19.323], [9.648, 4.787, 21.739], [1.876, 8.274, 21.938], [7.12, 4.792, 21.944], [1.872, 4.775, 21.933], [0.079, 3.252, 15.442], [9.606, 3.035, 23.695], [5.652, 8.283, 23.337], [2.988, 3.027, 22.224], [9.595, 5.155, 15.822], [7.01, 2.734, 16.18], [8.452, 10.182, 20.165], [2.12, 5.428, 13.783], [7.888, 8.473, 16.278], [3.47, 3.633, 12.856], [0.436, 4.945, 17.877], [1.168, 8.223, 16.219], [8.318, 10.115, 12.985], [5.554, 3.246, 13.998], [2.914, 4.31, 15.485], [3.706, 2.821, 14.801], [4.495, 7.431, 12.936], [3.969, 6.836, 14.612], [7.887, 8.249, 18.207], [1.623, 9.433, 17.626], [7.698, 4.683, 14.377], [9.508, 10.64, 16.781], [7.418, 6.124, 13.172], [1.791, 8.314, 10.483]]}, "run_times": ["melt and quench of 2 cells with the learned potential PET-MAD, 64 runs (164 atoms): 3,142 to 5,667 s each on 4 vCPUs (AMD EPYC).", "r²SCAN relaxation in VASP, 128 runs (164 atoms): 1,102 to 7,473 s each on 16 vCPUs (AMD EPYC, Intel Xeon).", "HSE06 single point in VASP, 4 runs (164 atoms): 1,458 to 1,995 s each on 16 vCPUs (AMD EPYC, Intel Xeon)."]}